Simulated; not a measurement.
{"formula": "Al3.778B0.222C3", "space_group": "R-3m", "property": "random alloy", "of": {"alloy": "(Al1-xBx)4C3", "x": 0.056}, "method": {"name": "r²SCAN on a special quasirandom cell of 126 atoms, at 0 K and without the entropy of mixing; the gap is HSE06's without spin–orbit coupling, self-consistent on one k-point, plus what a dense mesh adds in the end members, and with degenerate band edges averaged", "program": "The DFT code, and icet 4.0 for the arrangement", "known_error": "In our tests on 150 semiconductors to which it gave 1 to 4 eV, HSE06 missed the measured gap by 0.3 eV on average, and was up to about 1 eV too narrow in ionic ones."}, "notes": ["In our tests two codes' mixing energies differed by up to 1.3 meV per atom, which here would be 0.04 eV in the interaction parameter.", "The cell holds only 4 B atoms, so it is a rough stand-in for a random alloy, above all for the bowing.", "The distances are means over each shared site's 4 nearest atoms.", "B is spread evenly over 2 kinds of site, though real atoms may prefer one.", "The formation energy is relative to fcc Al, α-rhombohedral B and graphite.", "Coordinates of k are in the reciprocal axes of the conventional cell."], "values": {"band_gap_eV": 2.22, "band_gap_with_spin_orbit_eV": 2.22, "gap_type": "indirect", "valence_top_at": "Γ", "conduction_bottom_at": "zone-boundary point k = (0.5, 0, 0.5)", "least_direct_gap_at_the_points_calculated_eV": 2.96, "gaps_to_the_conduction_edge_at_other_points_eV": {"zone-boundary point k = (0, 0.5, 1)": 2.27}, "bowing_at_this_x_eV": -1.69, "end_members_gaps_in_this_structure_eV": {"Al4C3": 2.15, "B4C3": 1.73}, "mixing_energy_meV_per_atom": 21.5, "interaction_parameter_eV_per_shared_site": 0.717, "formation_energy_eV_per_atom": -0.171, "density_g_per_cm3": 2.95, "volume_Å3_per_atom": 11.28, "volume_above_vegards_law_percent": 1.4, "mean_nearest_neighbour_distances_Å": {"Al–C": 2.06, "B–C": 2.06}}, "structure": {"cell": {"a": 3.315, "c": 24.887}, "sites": [[{"Al": 0.944, "B": 0.056}, "6c", 0, 0, 0.1291], [{"Al": 0.944, "B": 0.056}, "6c", 0, 0, 0.2934], ["C", "3a", 0, 0, 0], ["C", "6c", 0, 0, 0.2176]], "relaxed_in": "r²SCAN", "starting_structure": "one between the relaxed Al4C3 and B4C3, both begun in the structure of Al4C3, which is a measured one from the Crystallography Open Database"}, "ground_state": {"method": "r²SCAN", "program": "dft", "energy_above_hull_meV_per_atom": 49}, "notes_on_the_results": {"notes": ["Among measured and predicted phases the hull is of Al4C3 (R-3m) and Al3BC3 (P6_3cm), and lies 27 meV per atom below the end members in this structure, from which the mixing energy is taken.", "The structure is the supercell's average, in Al4C3's symmetry, and the atoms lie up to 0.89 Å from its sites. A learned potential took the relaxation's first steps, and DFT finished it."]}, "run_times": {"this_property": ["r²SCAN single point, 2 runs (7 atoms): 3 s (121 k-points, spin-polarised) and 3 s (578 k-points) on 4 vCPUs (AMD EPYC).", "r²SCAN relaxation (7 atoms, 121 k-points, 5 steps): 3 s on 4 vCPUs (AMD EPYC).", "r²SCAN single point with band energies, 2 runs (7 atoms, 121 k-points): 3 s (bands at 95 k-points) and 9 s (bands at 22 k-points) on 4 vCPUs.", "The learned potential PET-MAD, first guess at the structure, which DFT may not use (7 atoms): 14 s on 4 vCPUs (AMD EPYC).", "r²SCAN single point, 4 runs (7 atoms): from 4 s (242 k-points, spin-polarised) to 13 s (1,024 k-points) on 4 vCPUs, summing to 29 s.", "r²SCAN relaxation (7 atoms, 432 k-points, 11 steps): 12 s on 4 vCPUs (Intel Xeon).", "r²SCAN relaxation (126 atoms, 2×2×2 k-mesh, 5 steps): 59 s on 16 vCPUs (Intel Xeon).", "r²SCAN single point with band energies, 5 runs (7 atoms): from 4 s (242 k-points, bands at 19 k-points) to 7 s (242 k-points, bands at 20 k-points) on 4 vCPUs, summing to 30 s.", "r²SCAN single point with band energies (126 atoms, 1 k-point, bands at 8 k-points): 32 s on 16 vCPUs (Intel Xeon).", "The learned potential PET-MAD, relaxations of the shaken end members, with the choice of their supercell (126 atoms): 35 s on 4 vCPUs (Intel Xeon).", "HSE06 single point with band energies, 4 runs (7 atoms, bands at 5 k-points): from 4 s to 10 s (both of those: 18 k-points) on 16 vCPUs, summing to 34 s.", "icet and the learned potential PET-MAD, search for a special quasirandom structure, and its relaxation to start DFT from (126 atoms): 74 s on 4 vCPUs (Intel Xeon).", "r²SCAN+SOC single point with band energies, 2 runs (7 atoms, 18 k-points, bands at 5 k-points): 6 to 7 s each on 4 vCPUs (Intel Xeon).", "HSE06 single point with unfolded bands (126 atoms, 1 k-point, bands at 4 k-points): 12 min on 16 vCPUs (Intel Xeon).", "Together these used 4.0 vCPU-hours.", "Its runs, timed or not, include those on its pure end members."]}}